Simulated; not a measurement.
{"formula": "K2BaPb3O8", "space_group": "R3m", "property": "Bader charges", "method": {"name": "r²SCAN, with Bader's analysis of the density", "program": "our DFT code", "known_error": "In our tests on over 100 crystals, our DFT code's and VASP's mean charges of an element differed by 0.01 e in the median, and by about 0.3 e at most, in perchlorates, where our DFT code's match a calculation with all the electrons."}, "notes": ["Sites are numbered by element in the order of the structure's list, and are given only where an element's atoms differ by 0.05 e or more.", "A Bader charge is not an oxidation state: in a salt it's usually smaller, and in an alloy it also counts how the atoms share the space.", "Our own script averages the atoms' charges, and gives any maximum of the density on a bond between two like atoms of a non-metal or metalloid to those atoms.", "The values leave out spin–orbit coupling.", "The remaining notes are on the crystal's structure and ground state.", "The gap in r²SCAN is typically 20 to 30% too narrow, by our tests."], "values": {"mean_charges_e": {"K": 0.84, "Ba": 1.6, "Pb": 2.06, "O": -1.18}, "charges_of_unlike_sites_e": {"O1": -1.2, "O2": -1.21, "O3": -1.15, "O4": -1.19}, "mean_basin_volumes_Å3": {"K": 20.9, "Ba": 30.8, "Pb": 15.0, "O": 16.8}}, "structure": {"cell": {"a": 6.802, "c": 18.881}, "sites": [["K", "3a", 0, 0, 0], ["K", "3a", 0, 0, 0.3726], ["Ba", "3a", 0, 0, 0.6195], ["Pb", "9b", 0.1678, 0.8322, 0.831], ["O", "3a", 0, 0, 0.2303], ["O", "3a", 0, 0, 0.7659], ["O", "9b", 0.1496, 0.8504, 0.1069], ["O", "9b", 0.1865, 0.8135, 0.5583]], "relaxed_in": "r²SCAN", "starting_structure": "a calculated one from the Alexandria database"}, "ground_state": {"method": "r²SCAN", "program": "our DFT code", "energy_above_hull_meV_per_atom": 74, "magnetic_order": "none"}, "run_times": {"this_property": ["Our DFT code, r²SCAN single point with Bader charges (14 atoms, 196 k-points): 42 s on 4 vCPUs (Intel Xeon)."]}}